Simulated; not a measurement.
{"formula": "Rb2SiF6", "space_group": "Fm-3m", "property": "surface energy and band edges", "of": {"face": "(1 1 1)", "termination": "Rb, with 3 F at 0.23 Å beneath it as cut"}, "method": {"name": "r²SCAN on a slab, with HSE06 for the band edges that are marked so", "program": "dft", "known_error": "In our tests on ten faces, ionisation energies were on average 0.4 eV off in HSE06 and 0.8 in r²SCAN, and up to 1.1 and 1.7 too low (MgO), and seven faces' affinities 0.3 and 0.4 eV off on average, and up to 0.9 and 1.2; the surface energy is untested."}, "notes": ["The cut breaks 19.6 Rb–F (3.00 Å) bonds per nm², for the two new faces together.", "The slab is bare and stoichiometric. A learned potential (PET-OMat) chose its cut and starting positions, from which r²SCAN relaxed it, with its middle held. A reconstruction may have been missed.", "The remaining notes are on the crystal's structure and ground state.", "The gap of a halide in r²SCAN is typically 25 to 35% too narrow, by our tests."], "caution": "Some of these results are doubtful; see the notes after them.", "structure": {"cell": {"a": 8.406}, "sites": [["Rb", "8c", 0.25, 0.25, 0.25], ["Si", "4a", 0, 0, 0], ["F", "24e", 0.202, 0, 0]], "relaxed_in": "r²SCAN", "starting_structure": "a calculated one from the Materials Project", "slab": {"atoms": 45, "thickness_A": 24.3, "surface_cell": {"a": 5.94, "b": 5.94, "gamma": 120.0}}}, "values": {"surface_energy_J_per_m2": 0.14, "ionisation_energy_eV": 8.11, "electron_affinity_eV": -0.17, "ionisation_energy_hse06_eV": 9.27, "electron_affinity_hse06_eV": -0.31, "tensile_surface_stress_averaged_over_directions_N_per_m": 0.3, "outer_atoms_move_out_from_slab_middle_A": {"Rb": -0.1}}, "ground_state": {"method": "r²SCAN", "program": "dft", "energy_above_hull_meV_per_atom": 0, "magnetic_order": "none"}, "notes_on_the_results": {"notes": ["The face is weakly bound and r²SCAN lacks long-range dispersion forces, so its surface energy may be too low.", "The gap is wider than any in our tests, so the band edges may be off by more than in those."]}, "run_times": {"this_property": ["The learned potential PET-OMat, first guess at the structure, which DFT may not use (9 atoms): 9 s on 4 vCPUs (AMD EPYC).", "The learned potential PET-OMat, screening and relaxations of candidate slabs, 3 runs (at most 128 atoms): from 51 s (1 face) to 5.3 min (9 faces) on 16 vCPUs (AMD EPYC), summing to 7.9 min.", "r²SCAN relaxation in a fixed cell, 6 runs (cell with vacuum): from 9 s (27 atoms, 9 k-points, 3 steps) to 30 s (81 atoms, 9 k-points, 7 steps) on 16 vCPUs (AMD EPYC), summing to 1.9 min.", "r²SCAN single point, 9 runs: from 6 s (9 atoms, 80 k-points) to 38 s (36 atoms, 12 k-points, cell with vacuum) on 4 vCPUs, summing to 3.0 min.", "r²SCAN single point, 3 runs (cell with vacuum): from 19 s (54 atoms, 12 k-points) to 44 s (81 atoms, 8 k-points) on 16 vCPUs (AMD EPYC), summing to 85 s.", "r²SCAN single point with band energies, 3 runs (cell with vacuum): from 21 s (45 atoms, 16 k-points, bands at 12 k-points) to 1.8 min (81 atoms, 8 k-points, bands at 18 k-points) on 16 vCPUs (AMD EPYC), summing to 2.9 min.", "r²SCAN single point with band energies (9 atoms, 4×4×4 k-mesh, bands at 1 k-point): 5 s on 4 vCPUs (Intel Xeon).", "HSE06 single point (9 atoms, 4×4×4 k-mesh): 8 s on 16 vCPUs (AMD EPYC).", "HSE06 single point, 3 runs (cell with vacuum): from 27 s (27 atoms, 9 k-points) to 65 s (54 atoms, 3 k-points) on 16 vCPUs (AMD EPYC), summing to 2.1 min.", "Together these used 4.6 vCPU-hours.", "These runs were for 3 cuts of its faces together."]}}